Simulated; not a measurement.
{"property": "XPS core-level shifts at a defect", "host": "bixbyite Y₂O₃", "formula": "Y2O3", "space_group": "Ia-3", "defect": "Ca on a site of Y next to Hf on a site of Y", "symbol": "Ca_Y–Hf_Y(0)", "charge": 0, "series": ["Core-level shifts of Hf in bixbyite Y₂O₃", "Core-level shifts of Ca in bixbyite Y₂O₃", "Core-level shifts of the host's atoms around a guest on a site of Y next to Hf on a site of Y in bixbyite Y₂O₃"], "method": "Every value is calculated by DFT, and not measured, in the plane-wave PAW program VASP 6.6.1. The cell has 160 sites, on a lattice from r²SCAN in our DFT code, with one mean-value k-point, a cutoff of 410 eV and the PAW files Ca_sv, Hf_sv_GW, O and Y_sv. The start is the lowest state of this charge in an earlier search of many sites, shapes and spins, in r²SCAN and HSE06. Its relaxation is in the meta-GGA r²SCAN, as a closed shell. That state's bonds, charges and core levels are used to choose at most three atoms, within 5.5 Å of the defect. On that structure, r²SCAN, the screened hybrid HSE06 and the GGA PBEsol give each one's binding energy as the difference of two total energies (ΔSCF), without and with a whole core hole. Its electron leaves the cell, the valence electrons relax, and the atoms and the other core electrons are held. The hole has no spin, and there is no spin–orbit coupling. Such an energy holds a constant of the PAW file, so only its shift is given, from a reference in the same supercell. Our own code aligns each cell with the perfect one by its far atoms' core levels, and takes out the potential of a charged defect's images, as Kumagai and Oba's point charges (Phys. Rev. B 89, 195205) in the crystal's calculated static permittivity. Bader charges are from critic2, with the smooth valence density summed in the whole density's basins, so they can differ from all-electron ones. The warm-ups start from neutral atoms' density, which in a charged cell draws a harmless warning from VASP's mixer (BRMIX).", "definitions": "A positive shift is to a higher binding energy. It's that between two peaks of one sample, with one Fermi level, in the limit of few defects. A defect that moves the Fermi level also moves all the peaks together, which isn't counted. A charged defect's own potential is counted, with no screening by free carriers or by a nearby defect of the other sign. The initial-state part is from the Kohn–Sham core level in the ground state, and the screening part is the rest, which is negative where the electrons screen the hole better than at the reference. The final state is the one that an SCF with a closed shell reached, and there are no satellites, widths or intensities. Few atoms lie beside a dilute defect, so a shift doesn't show that its peak could be seen. A small v is a vacancy.", "lab_check": "This method missed its lab check, whose mark was a mean miss of 25%. On 36 shifts of a host's atom with one or two known bonds changed, r²SCAN's mean miss was 0.63 eV, or 56% of the measured shifts' mean size (59% in HSE06 and 52% in PBEsol). Of the 34 that were measured at 0.3 eV or more, it gave 33 the right sign and 1 almost no shift, but it gave the smaller shift of Si–H in silicon the wrong sign. All are lines of O, C, Si, Ge or As, so no metal's line was checked, and none was measured at a lone defect in a bulk crystal. They are of the same bond at a surface, at an interface or in a film, where its strain, screening and charge differ. Our shift was too large in 13 of the 14 where our defect was charged (mostly O–H), and too small in 15 of the 22 where it was neutral. On 6 shifts between two forms of a guest, mostly in heavily doped or implanted samples, r²SCAN's mean miss was 2.55 eV (89%), with every sign right. Most of that miss is from two shifts in SiO₂ between forms of opposite charge, which it made about 2.5 times too large.", "known_error": "In our tests in r²SCAN, a cell about twice as large moved 35 shifts at 16 charged defects by a mean 0.02 eV (1.5% of their mean size) and at most 0.08, and 12 shifts at 6 neutral ones by a mean 0.04 eV (6%) and at most 0.15, at a deep defect in silicon. A cutoff of 600 eV with harder PAW files for the light elements moved 20 shifts by a mean 0.01 eV (0.7%). Like atoms' core levels in the perfect cells differ by up to 0.04 eV, and mostly by under 0.01, so a shift of under 0.1 eV means little. Searching 61 defects again, with three times the random moves, found a lower state at 7 of their 183 stable charges (4%).", "notes": ["In our tests on a few gas molecules, this PAW file for Hf, with its frozen core, made Hf 4f shifts from the HfO₂ molecule's line about 0.3 eV (19%) larger than all-electron ΔSCF's in PySCF."], "lines": [{"line": "Hf 4f", "atom": "Hf1", "which": "the defect's own Hf", "neighbours_in_r²SCAN": "6 O at 2.05 to 2.21 Å", "Bader_charge_in_r²SCAN_e": 2.6, "against": "the line of Hf_Y(+1) in the same crystal", "shift_eV": {"r²SCAN": -0.36, "HSE06": -0.37, "PBEsol": -0.34}, "agreement_between_methods": "The three methods agree on the sign. They span 0.03 eV, or 8% of their mean size.", "parts_in_r²SCAN_eV": {"initial_state": -0.36, "screening": 0.0}, "alignment_and_images_included_in_r²SCAN_eV": -0.24, "reference_sites_in_r²SCAN": [{"neighbours": "6 O at 2.09 to 2.19 Å", "Bader_charge_e": 2.6}]}, {"line": "Ca 2p", "atom": "Ca2", "which": "the defect's own Ca", "neighbours_in_r²SCAN": "6 O at 2.35 to 2.46 Å", "Bader_charge_in_r²SCAN_e": 1.57, "against": "the line of Ca_Y(-1) in the same crystal", "shift_eV": {"r²SCAN": 0.37, "HSE06": 0.38, "PBEsol": 0.36}, "agreement_between_methods": "The three methods agree on the sign. They span 0.02 eV, or 5% of their mean size.", "parts_in_r²SCAN_eV": {"initial_state": 0.37, "screening": 0.0}, "alignment_and_images_included_in_r²SCAN_eV": 0.26, "reference_sites_in_r²SCAN": [{"neighbours": "6 O at 2.37 Å", "Bader_charge_e": 1.57}]}, {"line": "O 1s", "atom": "O3", "which": "the O whose bonds the defect changes most, or one of several such, which is on or near a site of its own, 2.1 Å from the nearest part of the defect", "neighbours_in_r²SCAN": "1 Hf at 2.05 Å, 2 Y at 2.28 to 2.37 Å and 1 Ca at 2.46 Å", "Bader_charge_in_r²SCAN_e": -1.42, "against": "the line of O in the perfect crystal", "shift_eV": {"r²SCAN": 0.17, "HSE06": 0.17, "PBEsol": 0.14}, "agreement_between_methods": "The three methods agree on the sign. They span 0.03 eV, or 19% of their mean size.", "parts_in_r²SCAN_eV": {"initial_state": 0.17, "screening": 0.0}, "alignment_and_images_included_in_r²SCAN_eV": 0.02, "reference_sites_in_r²SCAN": [{"neighbours": "4 Y at 2.25 to 2.33 Å", "Bader_charge_e": -1.47}]}], "structure_in_r²SCAN": {"shape": "One Hf lies on a 6-fold site of Y, with 6 O at 2.05 to 2.21 Å. One Ca lies on a 6-fold site of Y, with 6 O at 2.35 to 2.46 Å. Those two atoms are 3.50 Å apart. The site of Y that holds Hf is of kind 2 of 2, which has 6 O at 2.25 to 2.33 Å in the perfect crystal. The site of Y that holds Ca is of kind 1 of 2, which has 6 O at 2.28 Å in the perfect crystal.", "largest_force_eV_per_Å": 0.02, "triplet_above_the_closed_shell_at_this_structure_and_k_point_eV": 4.92, "nearest_and_most_shifted_atoms": {"columns": "atom, x, y and z (Å from the defect's middle), Bader charge (e), and initial-state shift (eV; Ca 2p, Hf 4f, O 1s and Y 3d) from its own site in the perfect crystal, or for one of the defect's own atoms from its reference", "rows": ["Hf1 0.008 1.324 1.145 +2.60 -0.36", "Ca2 -0.008 -1.323 -1.144 +1.57 +0.37", "O3 -1.335 -0.097 0.526 -1.42 +0.17", "O4 0.943 0.273 2.712 -1.44 +0.32", "O5 -0.949 2.414 2.692 -1.44 +0.31", "O6 1.306 2.861 0.456 -1.44 +0.32", "O7 1.421 0.175 0.015 -1.43 +0.04", "O8 -1.386 2.557 -0.054 -1.45 +0.23", "O9 -1.104 0.225 -2.536 -1.46 -0.29", "O10 1.099 -2.840 0.275 -1.46 -0.30", "O11 -1.544 -2.733 -2.238 -1.46 -0.33", "O12 1.412 -2.418 -2.674 -1.46 -0.34", "Y13 2.281 -1.315 1.486 +2.20 +0.02", "Y14 -2.301 -1.314 -3.777 +2.20 -0.15", "Y15 -0.006 -3.958 -3.441 +2.20 -0.14", "Y16 2.645 1.668 -1.126 +2.20 +0.09"]}, "references": {"Ca_Y(-1)": "One Ca lies on a 6-fold site of Y, with 6 O at 2.37 Å. The site of Y that holds Ca is of kind 1 of 2, which has 6 O at 2.28 Å in the perfect crystal.", "Hf_Y(+1)": "One Hf lies on a 6-fold site of Y, with 6 O at 2.09 to 2.19 Å. The site of Y that holds Hf is of kind 2 of 2, which has 6 O at 2.25 to 2.33 Å in the perfect crystal."}, "primitive_cell_Å": ["5.3045 5.3045 5.3045", "5.3045 -5.3045 -5.3045", "-5.3045 5.3045 -5.3045"], "supercell_matrix": [[-1, 1, 0], [0, -1, 1], [1, 2, 1]], "nearest_image_Å": 15}, "run_times": ["r²SCAN relaxation in VASP, with core levels and a triplet's single point, 3 runs (160 atoms): 1,304 to 2,427 s each on 16 vCPUs (AMD EPYC).", "r²SCAN relaxation of the perfect cell in VASP, with core levels and Bader charges (160 atoms): 566 s on 16 vCPUs (AMD EPYC).", "r²SCAN single point in VASP, and its Bader charges in critic2, 4 runs (160 atoms): 398 to 779 s each on 16 vCPUs (AMD EPYC).", "r²SCAN single points without a core hole and with each, in VASP, from a semilocal warm-up, 4 runs (160 atoms): 780 to 1,747 s each on 16 vCPUs (AMD EPYC, Intel Xeon).", "HSE06 single point without a core hole, in VASP, from a semilocal warm-up, 4 runs (160 atoms): 2,534 to 3,844 s each on 16 vCPUs (AMD EPYC, Intel Xeon).", "HSE06 single point with a core hole, in VASP, from a semilocal warm-up, 6 runs (160 atoms): 2,338 to 4,084 s each on 16 vCPUs (AMD EPYC, Intel Xeon).", "PBEsol single points without a core hole and with each, in VASP, from a semilocal warm-up, 4 runs (160 atoms): 484 to 1,067 s each on 16 vCPUs (AMD EPYC).", "PBEsol single point without a core hole, in VASP, from a semilocal warm-up (160 atoms): 256 s on 16 vCPUs (AMD EPYC)."]}